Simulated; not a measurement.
{"formula": "Mg3Al14O24", "space_group": "Cm", "property": "large polarons", "method": {"name": "r²SCAN, by Fröhlich's model and Feynman's solution of it, from the band masses, the Born charges and the vibrations at Γ", "program": "dft", "known_error": "In our tests on six simple semiconductors and halides, the electrons' coupling lay within 20% of the value that follows from measurements in five (listed by Devreese, arXiv:cond-mat/0004497) and was half of it in CuCl (whose measured phonon we took from memory), and holes, edges of d or f bands and compounds of Pb, Bi or Po weren't tested."}, "notes": ["Masses are in electron masses, at the polar phonons' energy from each band edge, and α is the Fröhlich coupling. The model leaves out short-range forces, which can trap a carrier whatever its α.", "Here k is in the reciprocal vectors of the cell that is given.", "The remaining notes are on the crystal's structure and ground state.", "The gap in r²SCAN is typically 20 to 30% too narrow, by our tests."], "caution": "Some of these results are doubtful; see the notes after them.", "values": {"electron_frohlich_coupling": 1.66, "electron_polaron_binding_meV": 168, "electron_polaron_mass_m_e": 0.55, "hole_frohlich_coupling": 10.4, "hole_polaron_binding_meV": null, "hole_polaron_mass_m_e": null, "mean_longitudinal_polar_phonon_meV": 99}, "structure": {"cell": {"a": 18.573, "b": 5.679, "c": 8.019, "beta": 114.62}, "sites": [["Mg", "2a", 0, 0, 0], ["Mg", "2a", 0.1724, 0, 0.4174], ["Mg", "2a", 0.5067, 0, 0.755], ["Al", "2a", 0.0913, 0, 0.7106], ["Al", "2a", 0.3333, 0, 0.3383], ["Al", "2a", 0.4166, 0, 0.0467], ["Al", "2a", 0.588, 0, 0.2076], ["Al", "2a", 0.668, 0, 0.672], ["Al", "2a", 0.752, 0, 0.3736], ["Al", "2a", 0.8396, 0, 0.0851], ["Al", "2a", 0.9195, 0, 0.5448], ["Al", "4b", 0.004, 0.2481, 0.3804], ["Al", "4b", 0.1732, 0.2453, 0.0374], ["Al", "4b", 0.3337, 0.242, 0.7231], ["O", "2a", 0.0773, 0, 0.462], ["O", "2a", 0.0963, 0, 0.953], ["O", "2a", 0.2467, 0, 0.1356], ["O", "2a", 0.2669, 0, 0.6333], ["O", "2a", 0.4134, 0, 0.8079], ["O", "2a", 0.4235, 0, 0.2989], ["O", "2a", 0.5816, 0, 0.4526], ["O", "2a", 0.5979, 0, 0.9872], ["O", "2a", 0.7517, 0, 0.1263], ["O", "2a", 0.7557, 0, 0.6238], ["O", "2a", 0.9064, 0, 0.7604], ["O", "2a", 0.9242, 0, 0.3048], ["O", "4b", 0.0005, 0.2216, 0.608], ["O", "4b", 0.0052, 0.2798, 0.151], ["O", "4b", 0.1614, 0.2519, 0.7937], ["O", "4b", 0.1711, 0.2807, 0.279], ["O", "4b", 0.3358, 0.2706, 0.4615], ["O", "4b", 0.3471, 0.2528, 0.9654]], "relaxed_in": "r²SCAN", "starting_structure": "a calculated one from the Materials Project"}, "ground_state": {"method": "r²SCAN", "program": "dft", "energy_above_hull_meV_per_atom": 21, "magnetic_order": "none"}, "notes_on_the_results": {"notes": ["ε∞ is 2.93 and ε₀ is 8.34, and 1/ε∞ − 1/ε₀, as a mean over directions, is 0.221. The longitudinal polar modes that screen most lie between 74 and 114 meV.", "Electrons, at Γ: the conductivity mass is 0.40, and α uses ⟨√m⟩² = 0.40. Summed over the polar modes, α is 1.66, and with a mean phonon of 99 meV the length √(ħ/2mω) is 9.8 Å. The polaron is bound by 168 meV, and its mass is 0.55.", "Holes, at the zone-boundary point k = (0.5, 0.5, −0.5): the conductivity mass is 9.9, and α uses ⟨√m⟩² = 16. Summed over the polar modes, α is 10.40, and with a mean phonon of 99 meV the length √(ħ/2mω) is 1.6 Å. The polaron is bound by 1420 meV, and its mass is 6500. With the band's anisotropy, the coupling is taken to add to the polaron's mass as α = 14.36 would in a round band. By direction and band, the masses run from about 4.3 to 210 or more, so one mass stands for them only roughly. The polaron's binding and mass count as no value, since so strongly coupled a carrier may well trap itself and hop, which a large polaron's model doesn't describe."]}, "run_times": {"this_property": ["r²SCAN DFPT Γ-point phonons, permittivity and Born charges with their ground state (41 atoms, 24 k-points, further k-points of its own for the field's response): 1.9 min on 16 vCPUs (AMD EPYC).", "r²SCAN single point with band energies, 2 runs (41 atoms, 24 k-points): 36 s (bands at 105 k-points) and 66 s (bands at 189 k-points) on 16 vCPUs (AMD EPYC).", "Together these used 57 vCPU-minutes."]}}